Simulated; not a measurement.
{"material": "amorphous SiO₂/largely crystalline HfO₂ with an oxide layer of 75% Al and 25% Eu", "family": "dipole layers between amorphous silica and largely crystalline hafnia", "design": {"dopant": "Eu", "codopant": "Al", "share": 75}, "added_cations_1e14_per_cm2": {"Al": 5.44, "Eu": 1.81}, "method": "Learned potentials made this structure. NEP89 quenched the two films, and PET-MAD relaxed them, and then, with every mass set to 25 u, melted the middle of the stack at 5000 K, held it at 3200 K for 4.5 ps, cooled it to 1400 K in 9 ps and then to 100 K, and relaxed it. r²SCAN in VASP at 420 eV (PAW, Γ point, dipole correction) then relaxed it for up to 12 steps, towards 0.12 eV/Å. Atoms tagged 0 stayed where the potentials put them, and those tagged 2 moved as one body. A threshold shift is the vacuum step of a blank, which is the same stack with a layer of HfO₂, less this stack's. The learned potential is poor for open 4f shells, so it melted Y in place of Eu, and only the DFT relaxation tells the two apart. There Eu is trivalent, with its 4f electrons held in the core, so their levels are left out of the gap. Our DFT code has no PAW file of Eu, Gd or Yb with 4f in the core, so VASP calculated these cells. The undoped ones are our DFT code's.", "check_against_measurements": "This method missed its check: for six elements, differences between mean shifts were 0.32 V off, where 0.25 was allowed and predicting no change gives 0.44. That supports a large change's direction, and not its size. The other quantities are unchecked. Measured with Al alone, in other stacks: +40 mV for each 10¹⁴/cm² (Suarez-Segovia et al., IEEE Electron Device Letters), and +0.12 V for 0.56 nm of its oxide (Zheng et al., IEEE Transactions on Electron Devices, 2022). No measured shift was compared for Eu.", "limits": "There is no silicon channel, gate metal or fixed charge, and the layer was put at the interface by hand. The potentials have no explicit long-range electrostatics. PET-MAD's energies favour large dipoles more than r²SCAN's do, so it probably exaggerates differences between layers. The slab's free faces can set its gap. The melt's height is fixed by an assumed volume for each oxide, which the added thickness mostly repeats.", "note": "This is one small glass. Its step scatters from glass to glass by 0.6 to 1.2 V, depending on the layer, so only the mean of many is a prediction. A state's shares are of its weight inside VASP's PAW spheres, and another division would give other shares.", "zero_of_the_shifts": "The blank only adds HfO₂ to HfO₂, which should shift nothing, yet its vacuum step lies 0.26 ± 0.05 V from that of the stack with no layer, for an unknown cause. So the zero of these shifts is unsure by about that much, and those from the blank were mostly more negative than the measured ones.", "threshold_shift_of_all_cells_V": {"mean": 0.061, "standard_error": 0.088, "cells": 125, "mean_from_the_stack_with_no_layer": 0.329}, "r2SCAN": {"vacuum_step_hafnia_less_silica_eV": -0.611, "slab_gap_eV": 4.457, "highest_filled_state_shares": {"Si": 0.0, "O": 0.94, "Hf": 0.06, "Eu": 0.0, "Al": 0.0}, "lowest_empty_state_shares": {"Si": 0.0, "O": 0.14, "Hf": 0.83, "Eu": 0.03, "Al": 0.0}, "threshold_shift_V": -0.916, "largest_force_left_eV_per_angstrom": 0.078, "dopants": {"Al": {"effective_coordination_number": 4.17, "oxygen_bond_angstrom": 1.801, "share_of_its_oxygens_on_Si": 0.32, "share_of_its_oxygens_on_Hf": 0.68}, "Eu": {"effective_coordination_number": 5.26, "oxygen_bond_angstrom": 2.321, "share_of_its_oxygens_on_Si": 0.4, "share_of_its_oxygens_on_Hf": 0.7}}, "Si_O_Si_bridges": 44, "oxygens_on_one_Si": 8, "O_O_bonds": 0}, "structure_from_the_learned_potentials": {"cell_angstrom": [10.5, 10.5, 29.0], "elements": "Si O O O O O O O O O Si O Si O O Si Si Si O O O O Si O O O O O Si O O Si O O O Si Si O O O O O O O O Si O Si O O Si Si Si O Si Si Si Si O O Si O O Si O O O Si O O Si O O O Hf Hf Hf O O Hf Hf O O O O Hf O O O Hf O O Hf O O O Hf O O Hf Hf Hf O Hf O O O O Hf O Hf O O O Hf Hf O O O O Hf O Hf O Hf O O O O Hf O O O O O O O Hf O O O O Hf Hf Eu Al Al O Al O O O O O O O Eu O O Al Al O O Al", "tags": "10111111100010110000100100100100111111000100100010111111100011001100011121121111111122221112121212122121122122222111212221212212122211211121122211111111111111111111", "positions_angstrom": [[8.189, 4.505, 10.782], [1.604, 3.578, 8.754], [8.99, 1.51, 9.929], [0.559, 2.582, 11.106], [8.285, 5.501, 12.12], [8.361, 9.552, 9.808], [9.075, 3.892, 14.341], [6.751, 4.721, 9.957], [5.193, 9.507, 10.86], [5.848, 6.997, 9.117], [1.526, 3.075, 7.221], [8.261, 9.441, 5.49], [9.763, 0.263, 14.037], [1.726, 1.472, 7.156], [8.871, 8.178, 11.984], [9.125, 8.256, 10.403], [8.939, 3.014, 6.136], [4.393, 4.19, 7.163], [9.164, 0.213, 7.613], [5.529, 4.785, 6.104], [3.651, 1.08, 10.306], [5.599, 0.946, 6.318], [9.341, 0.075, 5.995], [9.657, 0.714, 12.464], [7.541, 5.536, 7.674], [2.897, 3.779, 6.557], [5.054, 1.031, 12.537], [0.413, 10.182, 5.733], [8.28, 0.438, 8.933], [3.286, 5.563, 13.06], [4.138, 5.215, 8.396], [7.196, 8.347, 6.122], [1.736, 4.868, 10.967], [6.882, 9.707, 12.819], [0.651, 0.156, 10.273], [10.186, 1.223, 11.01], [1.256, 9.335, 9.586], [7.967, 3.212, 11.844], [1.435, 9.415, 7.973], [3.192, 10.084, 6.085], [8.231, 4.339, 5.432], [8.924, 1.119, 15.106], [5.116, 2.912, 7.859], [6.744, 0.899, 8.648], [8.463, 6.897, 9.796], [7.1, 5.345, 6.114], [7.702, 2.66, 7.16], [7.386, 6.855, 8.618], [2.76, 9.071, 10.11], [7.171, 6.848, 5.434], [0.72, 3.88, 10.142], [5.29, 5.514, 9.579], [3.611, 1.49, 11.899], [9.648, 4.418, 9.986], [4.046, 10.058, 9.863], [7.958, 8.596, 13.236], [5.33, 9.921, 12.445], [1.708, 10.411, 6.717], [7.702, 8.119, 7.651], [9.097, 1.572, 5.344], [8.019, 4.226, 13.15], [6.736, 4.541, 14.108], [4.488, 10.1, 8.314], [6.295, 1.896, 7.456], [0.196, 8.176, 10.005], [4.311, 9.021, 13.352], [5.653, 8.899, 6.14], [4.717, 10.113, 6.705], [10.487, 3.394, 6.647], [3.445, 3.105, 12.002], [3.177, 4.672, 11.708], [4.438, 5.356, 10.922], [4.767, 6.055, 23.656], [1.218, 6.025, 19.995], [5.31, 6.107, 18.087], [6.206, 9.558, 22.129], [7.712, 4.574, 16.088], [1.511, 4.307, 17.983], [6.453, 6.124, 19.967], [0.354, 2.543, 18.042], [2.468, 7.776, 19.496], [6.877, 4.61, 18.006], [9.645, 3.729, 19.19], [7.015, 10.162, 16.929], [2.326, 6.057, 23.604], [0.956, 2.558, 22.124], [10.018, 9.557, 23.656], [5.091, 0.808, 21.838], [6.054, 5.887, 16.141], [5.533, 2.74, 18.281], [9.05, 9.259, 14.274], [10.34, 7.808, 21.841], [5.402, 9.544, 18.265], [5.092, 7.806, 21.842], [3.688, 9.518, 19.629], [10.342, 4.308, 21.84], [2.419, 8.194, 16.267], [2.326, 2.558, 23.597], [9.121, 8.728, 18.403], [8.872, 4.306, 23.233], [6.209, 2.557, 22.134], [7.927, 4.418, 19.695], [10.018, 6.057, 23.655], [7.804, 7.826, 19.592], [1.388, 7.188, 17.757], [5.091, 4.306, 21.841], [2.367, 0.805, 21.642], [8.912, 6.245, 16.651], [0.957, 6.058, 22.13], [2.326, 9.561, 23.602], [3.619, 4.305, 23.23], [7.576, 2.56, 23.612], [7.619, 4.303, 21.649], [6.618, 2.776, 19.912], [2.768, 4.36, 19.532], [10.452, 5.673, 18.095], [7.619, 0.812, 21.649], [1.346, 2.467, 19.932], [7.618, 7.807, 21.648], [4.766, 9.556, 23.653], [3.62, 0.805, 23.227], [0.926, 2.274, 15.936], [6.206, 6.056, 22.131], [7.088, 2.541, 16.746], [3.62, 7.806, 23.231], [7.576, 9.56, 23.602], [9.515, 0.929, 17.874], [2.369, 4.309, 21.643], [1.032, 9.491, 19.78], [8.871, 7.806, 23.232], [10.02, 2.556, 23.653], [10.34, 0.806, 21.838], [1.839, 8.028, 14.22], [1.773, 0.952, 17.884], [4.767, 2.554, 23.656], [3.905, 2.641, 19.758], [6.629, 7.757, 17.917], [2.888, 0.909, 19.558], [7.576, 6.058, 23.604], [6.452, 9.4, 19.941], [9.03, 6.187, 19.469], [2.369, 7.807, 21.647], [0.956, 9.557, 22.128], [8.872, 0.807, 23.232], [8.196, 8.276, 16.306], [1.458, 0.526, 16.057], [8.087, 1.065, 16.662], [0.7, 9.472, 16.758], [10.472, 9.871, 18.336], [9.741, 3.968, 16.79], [3.767, 6.197, 19.536], [4.312, 4.307, 17.946], [2.948, 10.064, 15.583], [2.553, 0.553, 12.647], [1.038, 5.096, 14.767], [4.018, 8.032, 17.654], [5.279, 6.376, 14.226], [4.691, 0.91, 18.097], [3.447, 6.596, 15.468], [2.177, 6.235, 14.246], [2.589, 9.704, 13.795], [0.817, 0.096, 14.396], [7.23, 7.537, 14.213], [0.147, 3.731, 15.252]]}, "structure_after_r2SCAN": {"cell_angstrom": [10.5, 10.5, 29.0], "elements": "Si O O O O O O O O O Si O Si O O Si Si Si O O O O Si O O O O O Si O O Si O O O Si Si O O O O O O O O Si O Si O O Si Si Si O Si Si Si Si O O Si O O Si O O O Si O O Si O O O Hf Hf Hf O O Hf Hf O O O O Hf O O O Hf O O Hf O O O Hf O O Hf Hf Hf O Hf O O O O Hf O Hf O O O Hf Hf O O O O Hf O Hf O Hf O O O O Hf O O O O O O O Hf O O O O Hf Hf Eu Al Al O Al O O O O O O O Eu O O Al Al O O Al", "tags": "10111111100010110000100100100100111111000100100010111111100011001100011121121111111122221112121212122121122122222111212221212212122211211121122211111111111111111111", "positions_angstrom": [[8.18, 4.561, 10.778], [1.604, 3.578, 8.754], [8.986, 1.543, 9.901], [0.59, 2.64, 11.06], [8.258, 5.633, 12.056], [8.377, 9.557, 9.791], [9.145, 4.172, 14.313], [6.734, 4.729, 9.954], [5.223, 9.618, 10.86], [5.848, 6.997, 9.117], [1.526, 3.075, 7.221], [8.261, 9.441, 5.49], [9.856, 0.522, 14.026], [1.726, 1.472, 7.156], [8.974, 8.27, 11.963], [9.166, 8.274, 10.376], [8.939, 3.014, 6.136], [4.393, 4.19, 7.163], [9.164, 0.213, 7.613], [5.529, 4.785, 6.104], [3.718, 1.203, 10.238], [5.599, 0.946, 6.318], [9.341, 0.075, 5.995], [9.69, 0.871, 12.438], [7.541, 5.536, 7.674], [2.897, 3.779, 6.557], [5.117, 1.211, 12.472], [0.413, 10.182, 5.733], [8.28, 0.438, 8.933], [3.22, 5.762, 13.034], [4.138, 5.215, 8.396], [7.196, 8.347, 6.122], [1.713, 4.971, 10.93], [7.0, 9.906, 12.71], [0.637, 0.188, 10.247], [10.204, 1.294, 10.967], [1.275, 9.37, 9.587], [7.979, 3.323, 11.904], [1.435, 9.415, 7.973], [3.192, 10.084, 6.085], [8.231, 4.339, 5.432], [8.996, 1.353, 15.097], [5.116, 2.912, 7.859], [6.744, 0.899, 8.648], [8.476, 6.92, 9.783], [7.1, 5.345, 6.114], [7.702, 2.66, 7.16], [7.386, 6.855, 8.618], [2.779, 9.171, 10.137], [7.171, 6.848, 5.434], [0.72, 3.948, 10.12], [5.278, 5.529, 9.584], [3.669, 1.652, 11.824], [9.635, 4.454, 9.97], [4.068, 10.146, 9.864], [8.086, 8.818, 13.176], [5.426, 10.104, 12.417], [1.708, 10.411, 6.717], [7.702, 8.119, 7.651], [9.097, 1.572, 5.344], [8.034, 4.41, 13.159], [6.785, 4.773, 14.141], [4.488, 10.1, 8.314], [6.295, 1.896, 7.456], [0.236, 8.185, 9.98], [4.438, 9.231, 13.386], [5.653, 8.899, 6.14], [4.717, 10.113, 6.705], [10.487, 3.394, 6.647], [3.442, 3.254, 11.976], [3.142, 4.827, 11.713], [4.422, 5.469, 10.926], [4.938, 6.521, 23.589], [1.358, 6.464, 19.944], [5.433, 6.529, 18.052], [6.377, 10.024, 22.062], [7.815, 4.93, 16.085], [1.629, 4.731, 17.917], [6.589, 6.557, 19.919], [0.488, 2.965, 17.997], [2.594, 8.224, 19.448], [6.974, 5.019, 17.972], [9.793, 4.198, 19.133], [7.108, 10.576, 16.942], [2.496, 6.523, 23.538], [1.126, 3.023, 22.057], [10.189, 10.023, 23.589], [5.262, 1.274, 21.771], [6.186, 6.312, 16.113], [5.647, 3.177, 18.274], [9.176, 9.505, 14.199], [10.511, 8.273, 21.774], [5.52, 9.976, 18.231], [5.263, 8.272, 21.776], [3.807, 9.953, 19.565], [10.512, 4.774, 21.773], [2.537, 8.56, 16.247], [2.496, 3.024, 23.53], [9.242, 9.137, 18.371], [9.042, 4.772, 23.166], [6.38, 3.023, 22.067], [8.061, 4.865, 19.64], [10.189, 6.523, 23.589], [7.916, 8.256, 19.549], [1.497, 7.607, 17.726], [5.262, 4.772, 21.775], [2.538, 1.271, 21.575], [9.028, 6.59, 16.67], [1.127, 6.524, 22.063], [2.496, 10.027, 23.536], [3.79, 4.771, 23.163], [7.747, 3.026, 23.545], [7.79, 4.769, 21.582], [6.758, 3.229, 19.876], [2.896, 4.801, 19.463], [10.573, 6.08, 18.085], [7.79, 1.278, 21.582], [1.497, 2.926, 19.867], [7.789, 8.273, 21.581], [4.937, 10.022, 23.586], [3.79, 1.271, 23.161], [1.036, 2.655, 15.877], [6.376, 6.522, 22.065], [7.218, 2.935, 16.741], [3.791, 8.271, 23.164], [7.747, 10.026, 23.536], [9.648, 1.342, 17.85], [2.54, 4.775, 21.577], [1.166, 9.946, 19.733], [9.041, 8.272, 23.165], [10.19, 3.022, 23.586], [10.511, 1.272, 21.771], [1.907, 8.352, 14.194], [1.937, 1.417, 17.822], [4.938, 3.02, 23.589], [4.044, 3.099, 19.722], [6.72, 8.178, 17.902], [3.04, 1.363, 19.499], [7.747, 6.524, 23.538], [6.588, 9.843, 19.89], [9.145, 6.626, 19.433], [2.539, 8.273, 21.58], [1.127, 10.023, 22.061], [9.042, 1.272, 23.166], [8.289, 8.63, 16.26], [1.591, 0.92, 16.019], [8.201, 1.452, 16.668], [0.849, 9.891, 16.752], [10.582, 10.28, 18.306], [9.815, 4.299, 16.748], [3.886, 6.652, 19.459], [4.432, 4.741, 17.918], [3.059, 10.418, 15.522], [2.614, 0.688, 12.534], [1.005, 5.504, 14.755], [4.129, 8.467, 17.575], [5.332, 6.681, 14.158], [4.82, 1.348, 18.095], [3.484, 6.905, 15.449], [2.206, 6.563, 14.233], [2.671, 9.971, 13.782], [0.916, 0.445, 14.372], [7.344, 7.783, 14.157], [0.206, 4.08, 15.216]]}, "run_times": ["melt and quench of 2 cells with the learned potential PET-MAD, 64 runs (164 atoms): 3,118 to 6,490 s each on 4 vCPUs (AMD EPYC).", "r²SCAN relaxation in VASP, 128 runs (164 atoms): 824 to 10,440 s each on 16 vCPUs (AMD EPYC, Intel Xeon).", "HSE06 single point in VASP, 4 runs (164 atoms): 1,146 to 2,116 s each on 16 vCPUs (AMD EPYC)."]}